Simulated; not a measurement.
{"step": "CH3NH* → CH3N* + H*", "face": "Al₃Ti(110)", "about": "Part of a network of reactions for the thermal atomic layer deposition of Al3Ti on itself. The slab was cut from the crystal at rev-vdW-DF2's lattice (a = 3.833, c = 8.610 Å), and is 8.1 Å thick, with its lowest 57% of atoms held and Al outermost. In rev-vdW-DF2 it had the lowest surface energy of 23 endings of 9 low-index faces that aren't polar, each in its smallest cell, at chemical potentials midway between those of the film's equilibria with its two neighbouring solids. In rev-vdW-DF2's tests of this slab with Cl, CO and an adatom, a finer k-mesh than the energies' moved an energy of adsorption by up to 0.03 eV (1.9%), a wider cell (where the site was the same) by 0.007 eV (0.5%), and more held layers by 0.07 eV (4.5%), where the percentages are of those energies' mean size.", "method": "Plane-wave PAW DFT in our DFT code. rev-vdW-DF2 made the structures and vibrations, from starts that learned potentials proposed, and r²SCAN+rVV10, optB88-vdW and RPBE are single points on those structures. optB88-vdW is close kin to rev-vdW-DF2, so their agreement shows little, and RPBE has no dispersion, so it binds large fragments too weakly. A star marks what is adsorbed. Each fragment is alone in its cell on a clean face, where a film that grows is crowded and rough. Energies are electronic, with no zero-point energy unless they say so. The slab is Al66Ti18, with its lowest 48 atoms held, in a cell of 1.40 nm² by 25 Å, with a dipole correction. Its k-mesh is 2×2 shifted for structures and 3×3 shifted for energies, which are extrapolated from a Gaussian smearing of 0.2 eV. Each energy had a search for lower electronic states. rev-vdW-DF2's also tested for a magnet, and the other methods have spin only where it found one. Wavenumbers are with the slab held still, so by the reduced mass the stretch of a bond to one of its atoms is too low, by up to about half where that atom is much the lighter. Reactants and products are each at their lowest found, and apart, from runs that aren't among those timed here. Atoms count as bonded within 1.22 times the sum of their covalent radii plus 0.1 Å, and hollows of different stacking aren't told apart.", "search": "The learned potential PET-MAD began 18 scans and 40 guesses with the bonds half made, and refined the lowest, which it also tried at 24 other places. Another learned potential climbed from 32 copies of the lowest tops. DFT tried 4 of the lowest paths, and a lower one may exist. Moves between sites and conformers are taken to be faster than the step. One calculator jumped between all these structures, which is the likely cause of any warning on its trajectory's energy.", "known_errors": ["Against 15 barriers of small molecules on Ru, Rh, Ir and NiAl, derived from measurements (three are those of functionals that match molecular beams, one of them RPBE), the mean absolute error was 0.41 eV (46% of the mean size) in rev-vdW-DF2, 0.50 (55%) in r²SCAN+rVV10, 0.35 (39%) in optB88-vdW and 0.16 (18%) in RPBE. On average rev-vdW-DF2 put the 7 from the gas 0.56 eV (77%) too low, the 5 splittings on the surface 0.29 eV (31%) too low and the 3 recombinations 0.28 eV (22%) too high. In rev-vdW-DF2, 29 differences between them of over 0.2 eV (0.87 on average) were 58% off, and 86% had the right sign. So rev-vdW-DF2 missed our pass mark (0.2 eV and 25%, with differences under 50% off and 85% right in sign). RPBE met it. Trends between faces are barely tested. No measured case had a halogen, a precursor or a large ligand, or was on Mo or a silicide.", "A random 162 steps were searched again on PET-MAD alone, about three times as hard and from another seed. In rev-vdW-DF2 its top was over 0.1 eV lower (about 14% of a typical barrier) in 24, and that much higher in 11. Only 10 of the lower ones were converged saddles that lead to the products, and those were at most 0.5 eV lower.", "As a test of the program alone, VASP made r²SCAN+rVV10 single points on the same structures for 1099 steps of smaller fragments without spin. Its barriers differed from our DFT code's by a mean 0.004 eV (0.6% of their mean size), and by at most 0.03."], "outcome": "The top is a saddle that was converged on DFT's forces, with a negative curvature along its mode. DFT relaxations from its two sides gave the structures before and after it. Those could stop at 0.05 eV/Å, so either may be a shelf and no true minimum.", "top_above_the_reactants_eV": {"rev-vdW-DF2": 0.84, "r²SCAN+rVV10": 0.93, "optB88-vdW": 0.87, "RPBE": 1.08, "range": "0.24 eV, 26% of their mean size (0.09 eV without RPBE)"}, "reaction_energy_eV": {"rev-vdW-DF2": -0.14, "r²SCAN+rVV10": -0.07, "optB88-vdW": -0.18, "RPBE": 0.19, "range": "0.37 eV, 255% of their mean size (0.11 eV without RPBE)", "signs": "differ, but only by RPBE's"}, "rates": {"about": "By transition-state theory, at kT/h over the highest in free energy of the top and the two sides, with no tunnelling, diffusion or count of equivalent paths. Where two fragments meet, a constant is per site, and is to be multiplied by both coverages. The adsorbate's atoms vibrate harmonically on a rigid slab, with imaginary modes and those under 50 cm⁻¹ raised to that, which understates the entropy of what is loosely bound.", "°C": [200, 300, 400], "forward": {"rev-vdW-DF2_zero_point_change_to_the_top_eV": -0.2, "rev-vdW-DF2_prefactor_over_the_top_at_300_°C_per_s": "6.4e+12", "log10_rate_constant_per_s": {"rev-vdW-DF2": [5.9, 7.1, 8.0], "r²SCAN+rVV10": [4.9, 6.3, 7.3], "optB88-vdW": [5.6, 6.9, 7.8], "RPBE": [3.3, 5.0, 6.2], "range": [2.6, 2.1, 1.8], "range_without_RPBE": [1.0, 0.8, 0.7]}}, "backward": {"rev-vdW-DF2_zero_point_change_to_the_top_eV": -0.04, "rev-vdW-DF2_prefactor_over_the_top_at_300_°C_per_s": "1.5e+13", "log10_rate_constant_per_s": {"rev-vdW-DF2": [3.1, 4.9, 6.2], "r²SCAN+rVV10": [2.8, 4.7, 6.0], "optB88-vdW": [2.3, 4.3, 5.7], "RPBE": [4.0, 5.7, 6.8], "range": [1.7, 1.4, 1.1], "range_without_RPBE": [0.8, 0.6, 0.5]}}}, "in_rev-vdW-DF2": {"apart": {"CH3NH*": "N to 2 Al", "CH3N*": "N to 2 Al and 1 Ti", "H*": "H to 2 Al and 1 Ti"}, "along_the_path": {"before": {"eV_against_the_top_on_the_structures_mesh": -0.87, "parting_N5–H6_Å": 1.03, "bonded": "N to 2 Al"}, "top": {"eV_against_the_top_on_the_structures_mesh": 0.0, "parting_N5–H6_Å": 1.42, "bonded": "N to 2 Al and 1 Ti; H to 1 Ti"}, "after": {"eV_against_the_top_on_the_structures_mesh": -1.02, "parting_N5–H6_Å": 2.5, "bonded": "N to 2 Al and 1 Ti; H to 2 Al and 1 Ti"}}, "at_the_top": {"bonds_to_the_slab_Å": {"N5–Al(s)": [1.91, 1.94], "N5–Ti(s)": [2.44], "H6–Ti(s)": [1.86]}, "own_bonds_Å": {"C1–H2": 1.1, "C1–H3": 1.1, "C1–H4": 1.1, "C1–N5": 1.48}, "bader_charge_e": -1.48, "bader_charges_e": {"C1": 0.31, "H2": 0.0, "H3": 0.01, "H4": 0.01, "N5": -1.67, "H6": -0.13}, "work_function_eV": {"clean": 4.3, "with_it": 4.0}, "d_band_centre_of_the_bonded_atoms_when_clean_eV": 1.23, "largest_move_of_a_slab_atom_Å": 0.19, "wavenumbers_cm-1": "1235i 130 149 196 268 390 435 555 1000 1089 1108 1392 1432 1441 1571 2895 2951 2995", "structure_Å": "C1 0.00 0.00 2.28; H2 0.89 0.55 2.64; H3 -0.89 0.63 2.46; H4 -0.10 -0.92 2.87; N5 0.13 -0.33 0.84; H6 0.58 0.98 0.52; Ti(s) 0.03 0.93 -1.25; Al(s) -1.38 -1.21 0.00; Al(s) 1.54 -1.34 0.05"}}, "run_times": ["a search for a fragment's poses with the learned potential PET-MAD (90 atoms): 229 s on 16 vCPUs (AMD EPYC).", "a search for a step's saddles with the learned potential PET-MAD (90 atoms): 1,145 s on 16 vCPUs (Intel Xeon).", "rev-vdW-DF2 search for a saddle and its ends in our DFT code, with the learned potential PET-MAD choosing the steps, 2 runs (90 atoms): 384 to 1,287 s each on 16 vCPUs (AMD EPYC, Intel Xeon).", "rev-vdW-DF2 relaxation of a slab in our DFT code (84 atoms): 22 s on 16 vCPUs (AMD EPYC).", "rev-vdW-DF2 single point on a slab in our DFT code, with a search for lower electronic states, 3 runs (84 to 90 atoms): 16 to 433 s each on 16 vCPUs (AMD EPYC, Intel Xeon).", "r²SCAN+rVV10 single point on a slab in our DFT code, with a search for lower electronic states, 2 runs (84 to 90 atoms): 87 to 285 s each on 16 vCPUs (AMD EPYC, Intel Xeon).", "optB88-vdW single point on a slab in our DFT code, with a search for lower electronic states, 2 runs (84 to 90 atoms): 23 to 67 s each on 16 vCPUs (AMD EPYC, Intel Xeon).", "RPBE single point on a slab in our DFT code, with a search for lower electronic states, 2 runs (84 to 90 atoms): 21 to 48 s each on 16 vCPUs (AMD EPYC, Intel Xeon).", "searches for saddles and their ends with a learned potential, and not DFT (90 atoms): 7 s on one shared H100.", "rev-vdW-DF2 force constants of an adsorbate by finite differences in our DFT code (90 atoms): 542 s on 16 vCPUs (AMD EPYC)."]}